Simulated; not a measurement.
{"formula": "Sr4HgSn2", "space_group": "R-3m", "property": "relaxed structure and formation energy", "method": {"name": "r²SCAN", "program": "dft", "known_error": "On alloys and other crystals with few anions or none in our tests, it missed measured formation enthalpies by 0.05 eV per atom and volumes by 1.5% on average. Its competing phases and elements may have used any of our builds. Put on one zero, their energies agreed within 0.13 meV per atom in nine of ten, but about one magnetic run in fifty ended in another state."}, "notes": ["A learned potential took the relaxation's first steps, and DFT finished it. No distortion of lower symmetry was looked for, except any that an order of spins or orbitals brings, so the crystal may be unstable against one.", "The values with spin–orbit coupling rest on a further run, with no atom moved. All the others leave it out.", "The hull is built from a list of measured and predicted phases of these elements, in the same method. Most of those were relaxed by a learned potential and then loosely by DFT, which in a few left the potential's cell as it was.", "A label such as Sr1 counts that element's sites, in the structure's order.", "Our list of phases has no other structure of this formula, so none was compared."], "caution": "Some of these results are doubtful; see the notes after them.", "structure": {"cell": {"a": 5.681, "c": 27.804}, "sites": [["Sr", "6c", 0, 0, 0.1242], ["Sr", "6c", 0, 0, 0.3744], ["Hg", "3a", 0, 0, 0], ["Sn", "6c", 0, 0, 0.2486]], "relaxed_in": "r²SCAN", "before_relaxation": {"source": "a calculated one from the Alexandria database", "space_group": "R-3m", "cell": {"a": 5.701, "c": 27.865}, "sites": [["Sr", "6c", 0, 0, 0.1245], ["Sr", "6c", 0, 0, 0.3748], ["Hg", "3a", 0, 0, 0], ["Sn", "6c", 0, 0, 0.2488]]}}, "values": {"formation_energy_eV_per_atom": -0.741, "energy_above_hull_meV_per_atom": 6, "cohesive_energy_eV_per_atom": 2.76, "band_gap_eV": 0.29, "gap_is_direct": false, "least_direct_gap_eV": 0.86, "density_g_per_cm3": 5.05, "volume_Å3_per_atom": 37.01, "magnetic_order": "none", "formation_energy_with_spin_orbit_eV_per_atom": -0.747, "band_gap_with_spin_orbit_eV": 0.24, "least_direct_gap_with_spin_orbit_eV": 0.57, "dimensions_of_bonding": 3, "is_polar": false, "nearest_neighbours_Å": {"Sr–Hg": 3.45, "Sr–Sn": 3.46}, "neighbours": {"Sr1": "1 Hg at 3.45 Å, 4 Sn at 3.46 Å and 6 Sr (3 at 4.01 and 3 at 4.04 Å)", "Sr2": "3 Hg at 3.47 Å, 4 Sn at 3.50 Å and 6 Sr (3 at 4.00 and 3 at 4.01 Å)", "Hg": "8 Sr (2 at 3.45 and 6 at 3.47 Å) [cube]", "Sn": "8 Sr (4 at 3.46 and 4 at 3.50 Å) [cube]"}, "lowest_mixture_of_other_formulas": [{"formula": "Sr2HgSn", "space_group": "Fm-3m", "share_of_atoms": 0.571, "formation_energy_eV_per_atom": -0.742, "structure_is_from": "the Materials Project"}, {"formula": "Sr2Sn", "space_group": "Pnma", "share_of_atoms": 0.429, "formation_energy_eV_per_atom": -0.753, "structure_is_from": "the Materials Project"}], "energy_above_that_mixture_meV_per_atom": 6}, "notes_on_the_results": {"notes": ["With a gap as narrow as this crystal's, r²SCAN can put the wrong valley lowest, as it does in Ge.", "The formation energy is relative to fcc Sr (ferromagnetic in r²SCAN, unlike the real metal; the moments lower that metal by about 8 meV per Sr atom), solid Hg and grey Sn.", "The relaxed crystal is itself among the listed phases, one from Alexandria.", "No moments survive from a start with parallel spins.", "The band gap is indirect, from the zone-boundary point k = (0, 0, 1.5) to the zone-boundary point k = (0.5, 0, 0.5). The least direct gap lies at a point near k = (0.43, 0.14, 0.5). Here k is in the reciprocal axes of the conventional cell.", "In r²SCAN, a gap as narrow as this crystal's is often half the real one, or less."]}, "run_times": {"relaxation_and_ground_state": ["The learned potential PET-MAD, first guess at the structure, which DFT may not use (7 atoms): 11 s on 4 vCPUs (Intel Xeon).", "r²SCAN single point, 3 runs (7 atoms): from 9 s (200 k-points) to 15 s (32 k-points, spin-polarised) on 4 vCPUs (Intel Xeon), summing to 33 s.", "r²SCAN relaxation (7 atoms, 108 k-points, 5 steps): 27 s on 4 vCPUs (Intel Xeon).", "r²SCAN relaxation (7 atoms, 196 k-points, 2 steps): 4 s on 16 vCPUs (AMD EPYC).", "r²SCAN single point with band energies, 3 runs (7 atoms, 108 k-points): from 19 s (bands at 58 k-points) to 27 s (bands at 69 k-points) on 4 vCPUs (Intel Xeon), summing to 72 s.", "r²SCAN+SOC single point with band energies (7 atoms, 49 k-points, bands at 11 k-points): 30 s on 4 vCPUs (Intel Xeon).", "Together these used 13 vCPU-minutes."]}}